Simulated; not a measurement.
{"formula": "BeTe", "space_group": "P6_3mc", "property": "spin–orbit splittings at the band edges", "method": {"name": "r²SCAN with spin–orbit coupling", "program": "dft", "known_error": "In our tests on 11 semiconductors with no atom heavier than tellurium, r²SCAN's split-off energies were typically 5% under the measured ones (in Carrier and Wei, arXiv:cond-mat/0403409), while its gaps are usually too narrow, and its spin splittings have had only one test against measurement (Sakano et al., arXiv:1205.3005)."}, "notes": ["The bands, and so the gap, were made self-consistent with spin–orbit coupling, with no atom moved.", "The remaining notes are on the crystal's structure and ground state.", "The gap in r²SCAN is typically 20 to 30% too narrow, by our tests.", "With spin–orbit coupling a gap in r²SCAN is usually too narrow, so it needn't be nearer the real one than the gap without."], "values": {"r²SCAN_gap_without_the_coupling_eV": 2.57, "r²SCAN_gap_with_the_coupling_eV": 2.28, "valence_top_at": "Γ", "conduction_bottom_at": "M", "valence_split_off_energy_eV": 0.94, "valence_spin_splitting_meV": 0, "valence_spin_splitting_coefficient_α_eV_Å": "under 0.05", "conduction_spin_splitting_meV": 0, "conduction_spin_splitting_coefficient_α_eV_Å": 0.17}, "measured": ["Measured on BeTe (F-43m): band gap 2.8 eV (indirect).", "Measured on BeTe (zincblende, F-43m): band gap 2.7 eV."], "structure": {"cell": {"a": 3.987, "c": 6.582}, "sites": [["Be", "2b", "1/3", "2/3", 0], ["Te", "2b", "1/3", "2/3", 0.3736]], "relaxed_in": "r²SCAN", "starting_structure": "a calculated one from the Materials Project"}, "ground_state": {"method": "r²SCAN", "program": "dft", "energy_above_hull_meV_per_atom": 6, "magnetic_order": "none"}, "notes_on_the_results": {"notes": ["Without the coupling, the valence edge at Γ has three levels within 193 meV. With it, the second pair of levels there lies 132 meV lower than the first, and the third 1.02 eV lower. That fits one threefold level which the crystal field has split, with a split-off energy of 940 meV, though the levels' orbitals weren't examined.", "Without the coupling, the conduction edge isn't a threefold level that lies clear of the other bands, so it gets no split-off energy.", "Spins at the valence edge: the band's two branches lie within 1 meV of each other. Near Γ they have no splitting that is linear in k, or one with a coefficient under 0.05 eV Å.", "Spins at the conduction edge: the band's two branches lie within 1 meV of each other. Near M they part by 2αk, with a linear coefficient α of 0.17 eV Å along [0 1 0] and next to nothing across it. The spins keep mostly to one axis, along [2 1 0]. Their component along it makes up 96% of their squared length, with each direction of k weighted by its splitting squared. By the same measure, Rashba's pattern makes up 70%. The points that are equivalent to it, or nearly, have other axes, and over them all the share is 50%.", "The remaining notes are on the crystal's structure and ground state.", "The crystal lies 6 meV per atom above another structure of this formula, one from the Materials Project in space group F-43m."]}, "run_times": {"this_property": ["r²SCAN+SOC single point with band energies (4 atoms, 144 k-points, with a search for the band edges over many further k-points): 5 s on 16 vCPUs (AMD EPYC)."]}}